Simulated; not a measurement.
{"formula": "Ba4OI6", "space_group": "P6_3mc", "property": "effective masses", "method": {"name": "r²SCAN+rVV10 without spin–orbit coupling or phonons, as the bare bands' conductivity masses, averaged over each edge's carriers at 300 K", "program": "The DFT code and BoltzTraP2 26.3.1", "known_error": "We have no test on bands as narrow as its holes', whose masses depend strongly on the functional, and whose real carriers often hop as small polarons, while in our tests the electrons' masses of 12 semiconductors were 8% off HSE06's."}, "notes": ["A carrier's mass is the harmonic mean over directions.", "The distance to the next band is the least at one k-point, among the states within 0.1 eV of the edge.", "Spin–orbit coupling on its heavy atoms can change the masses markedly.", "Coordinates of k are in the reciprocal axes of the conventional cell.", "The remaining notes are on the crystal's structure and ground state.", "The gap of a halide in r²SCAN+rVV10 is typically 25 to 35% too narrow, by our tests.", "With spin–orbit coupling a gap in r²SCAN+rVV10 is usually too narrow, so it needn't be nearer the real one than the gap without."], "caution": "The crystal's structure or ground state is in some doubt; see the notes after the results.", "structure": {"cell": {"a": 10.879, "c": 8.428}, "sites": [["Ba", "2b", "1/3", "2/3", 0], ["Ba", "6c", 0.2041, 0.7959, 0.393], ["O", "2b", "1/3", "2/3", 0.2989], ["I", "6c", 0.1363, 0.8637, 0.0083], ["I", "6c", 0.4679, 0.5321, 0.6966]], "relaxed_in": "r²SCAN+rVV10", "starting_structure": "a measured one from the Crystallography Open Database"}, "values": {"electron_mass_mₑ": 2.1, "electron_masses_by_direction_mₑ": {"in the ab plane": 2.3, "along c": 1.7}, "electron_density_of_states_mass_mₑ": 4.5, "effective_density_of_conduction_states_at_300_K_per_cm3": 2.4e+20, "conduction_bottom_at": "near k = (0.5, 0, 0.13)", "distance_to_the_next_conduction_band_eV": 0.0, "hole_mass_mₑ": 8.1, "hole_masses_by_direction_mₑ": {"in the ab plane": 9.5, "along c": 6.3}, "hole_density_of_states_mass_mₑ": 11, "effective_density_of_valence_states_at_300_K_per_cm3": 8.7e+20, "valence_top_at": "Γ", "distance_to_the_next_valence_band_eV": 0.0}, "ground_state": {"method": "r²SCAN+rVV10", "program": "dft", "energy_above_hull_meV_per_atom": 0, "magnetic_order": "none"}, "notes_on_the_results": {"notes": ["Two bands meet at the valence top, to within 5 meV.", "The remaining notes are on the crystal's structure and ground state.", "The ground state's band edges weren't searched for again with spin–orbit coupling, so its gap with that may be too wide."]}, "run_times": {"this_property": ["r²SCAN+rVV10 single point with band energies, 6 runs (22 atoms, 3×3×3 k-mesh): from 19 s (bands at 12 k-points) to 4.2 min (bands at 320 k-points) on 16 vCPUs (AMD EPYC), summing to 13 min.", "r²SCAN+rVV10 single point with band energies (22 atoms, 3×3×3 k-mesh, bands at 2 k-points): 32 s on 4 vCPUs (AMD EPYC).", "BoltzTraP2, band interpolation and Boltzmann transport (22 atoms, 18 bands, 256 irreducible k-points): 10 s on 4 vCPUs (Intel Xeon).", "Together these used 3.6 vCPU-hours."]}}